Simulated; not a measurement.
{"formula": "Ti2FeRu2Rh3B2", "space_group": "Pbam", "property": "Mössbauer parameters", "of": {"nucleus": "99Ru"}, "method": {"name": "r²SCAN", "program": "dft", "known_error": "In our tests its isomer shifts missed 11 measured ones by 0.06 mm/s on average, of a range of 1.9."}, "notes": ["The parameters are for atoms at rest. Velocities are for the γ ray of 89.4 keV. The coupling is eQVzz, for the excited level's tabulated quadrupole moment Q of +231 mb (Stone, IAEA, INDC(NDS)-0833, 2021).", "The hyperfine field rests on the calculated magnetic order, leaves out its orbital and dipolar parts, which can be as large, and isn't given as a value. In our tests on two oxides, with parallel spins, it was 0.9 and 2.9 times the measured one.", "The isomer shift is against Ru metal, from the density at the nucleus by a straight line that is fitted to the measured shifts of 11 sites. Four of those are complex ions, which we calculated in salts of our own choice. We haven't compared this nucleus's calculated couplings with measured ones.", "The gradients are those of the magnetic state, whose order, uneven filling of the orbitals or slight distortion can give a site a gradient or an asymmetry that the structure's symmetry forbids.", "The remaining notes are on the crystal's structure and ground state.", "r²SCAN puts the magnetic metals Cr, Fe and Co too low in energy beside many of their compounds, so one that has been made can seem unstable, most of all where that element is among its competing phases.", "r²SCAN can give a metal moments that are too large, or that the real one lacks, and can choose the wrong order."], "caution": "The crystal's structure or ground state is in some doubt; see the notes after the results.", "structure": {"cell": {"a": 9.045, "b": 9.213, "c": 2.992}, "sites": [["Ti", "4g", 0.1771, 0.3211, 0], ["Fe", "2a", 0, 0, 0], ["Ru", "4h", 0.0718, 0.7856, 0.5], ["Rh", "2d", 0, 0.5, 0.5], ["Rh", "4h", 0.2145, 0.0709, 0.5], ["B", "4g", 0.1229, 0.6287, 0]], "relaxed_in": "r²SCAN", "starting_structure": "a calculated one from the Materials Project"}, "values": {"sites": {"Ru": {"isomer_shift_mm_per_s": -0.16, "quadrupole_coupling_mm_per_s": 0.16, "Vzz_1e21_V_per_m2": 2.07, "asymmetry": 0.58, "Vzz_axis": "at 83° to its shortest bond (to B)", "contact_hyperfine_field_T": null}}}, "ground_state": {"method": "r²SCAN", "program": "dft", "energy_above_hull_meV_per_atom": 20, "magnetic_order": "ferromagnetic", "kind_of_order_is_decided_in_this_method": false}, "notes_on_the_results": {"notes": ["At Ru the calculation gives a contact hyperfine field of −17.3 T, counted as positive along the crystal's net spin moment.", "By Löwdin's projections, Ru's d orbitals hold 7.37 electrons, and dxy + dx²−y² − (dxz + dyz)/2 − dz² is −0.13, with z along the axis of Vzz. These counts move charge from anions to cations, so they compare only between sites with like neighbours, and to about 0.03 electron. A positive imbalance makes Vzz more positive, but uneven p orbitals, which aren't counted, often outweigh it.", "The remaining notes are on the crystal's structure and ground state.", "The magnetic order is undecided, since the lowest states are too close to rank with confidence."]}, "run_times": {"this_property": ["r²SCAN single point with electric field gradients, 2 runs (20 atoms, spin-polarised): 1.9 min (352 k-points) and 2.7 min (750 k-points) on 16 vCPUs (Intel Xeon).", "r²SCAN single point (20 atoms, 352 k-points, spin-polarised): 2.0 min on 16 vCPUs (Intel Xeon).", "Together these used 1.8 vCPU-hours."]}}